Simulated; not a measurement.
{"formula": "SrGe(PO4)2", "space_group": "C2/m", "property": "quasiparticle band gap", "method": {"name": "G₀W₀ from r²SCAN, without phonons or spin–orbit coupling, but for the values that name the coupling", "program": "dft", "known_error": "In our tests on 11 crystals to which it gave over 7 eV, G₀W₀ from r²SCAN missed the measured band gap by 0.45 eV on average and by up to 0.9, and was too wide in all five oxides and too narrow in three of four fluorides."}, "notes": ["For the gap with spin–orbit coupling, each band edge is moved as the coupling moves it in r²SCAN.", "Excitons absorb light below this gap: by some tens of meV in a covalent semiconductor, by up to several tenths of an eV in an oxide, and by 1 to 4 eV where molecular ions or separate groups, such as NO₂⁻ or VO₄³⁻, hold them.", "The DFT code gives the quasiparticle levels, and our own scripts extrapolate them in plane waves and k-points and interpolate them onto a denser mesh of k-points.", "Coordinates of k are in the reciprocal axes of the conventional cell.", "The remaining notes are on the crystal's structure and ground state.", "A measured crystal that otherwise matches it is reported with a distortion to a lower symmetry, which the calculated one lacks."], "values": {"band_gap_eV": 7.97, "gap_type": "indirect", "valence_top_at": "zone-boundary point k = (1, 0, 0)", "conduction_bottom_at": "Γ", "least_direct_gap_eV": 8.19, "least_direct_gap_at": "Γ", "numerical_error_eV": 0.07, "quasiparticle_weight_at_valence_top": 0.81, "quasiparticle_weight_at_conduction_bottom": 0.85, "gap_between_the_same_states_in_r²SCAN_eV": 5.26, "gap_between_the_same_states_with_bare_exchange_eV": 15.6, "band_gap_with_spin_orbit_eV": 7.97, "least_direct_gap_with_spin_orbit_eV": 8.19}, "structure": {"cell": {"a": 7.851, "b": 5.091, "c": 7.35, "beta": 94.3}, "sites": [["Sr", "2a", 0, 0, 0], ["Ge", "2c", 0, 0, 0.5], ["P", "4i", 0.368, 0, 0.7067], ["O", "4i", 0.2318, 0, 0.5476], ["O", "4i", 0.3088, 0, 0.8971], ["O", "8j", 0.0183, 0.252, 0.3131]], "relaxed_in": "r²SCAN", "starting_structure": "a calculated one from the Materials Project"}, "ground_state": {"method": "r²SCAN", "program": "dft", "energy_above_hull_meV_per_atom": 0, "band_gap_eV": 5.26, "magnetic_order": "none"}, "notes_on_the_results": {"notes": ["On 48 k-points, with the screening and the empty bands cut off at 100 eV, G₀W₀'s gap is an unconverged 7.67 eV. Extrapolating the mesh, from 32 and 48 points, changes that by −0.01 eV. Extrapolating the basis, by runs with harder PAW files and cutoffs of up to 260 eV on a coarser mesh, and by a remainder that is fitted to higher cutoffs in small cells, changes it by +0.31 eV. The numerical error is about ±0.07 eV, mostly from the basis.", "Leaving out phonons usually makes so wide a gap wider than the real one, but G₀W₀ itself can fall short here, and the two errors then partly cancel: against measured gaps with the phonons' narrowing removed, G₀W₀ from r²SCAN was 0.3 eV too narrow in MgO and 0.9 in LiF.", "Spin–orbit coupling changes r²SCAN's gap by under 0.02 eV."]}, "run_times": {"this_property": ["G₀W₀@r²SCAN quasiparticle energies with their ground state, 5 runs (12 atoms): from 9 s (4 k-points, 374 bands, 100 eV screening cutoff) to 66 s (4 k-points, 1,435 bands, 260 eV screening cutoff) on 4 vCPUs (AMD EPYC), summing to 2.3 min.", "G₀W₀@r²SCAN quasiparticle energies with their ground state (12 atoms, 48 k-points, 374 bands, 100 eV screening cutoff): 12 s on 16 vCPUs (AMD EPYC).", "r²SCAN single point with band energies (12 atoms, 64 k-points, bands at 18 k-points): 8 s on 4 vCPUs (AMD EPYC).", "r²SCAN+SOC single point with band energies (12 atoms, 64 k-points, with a search for the band edges over many further k-points): 10 s on 16 vCPUs (AMD EPYC).", "Together these used 16 vCPU-minutes."]}}